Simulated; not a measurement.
{"reaction": "SiHMe(OEt)2 + NH3 → SiMe(NH2)(OEt)2 + H2", "what": "Exchange of H in diethoxy(methyl)silane (DEMS) with NH3, in the gas", "ligands": {"Me": "methyl", "OEt": "ethoxo", "NH2": "amido"}, "about": "Each species is calculated as one uncharged molecule in vacuum, in its lowest form found, whatever its form in a real solid, liquid or vapour. Molecules are chosen to fill series, and some have never been made.", "series": ["Exchange of H in SiHMe(OEt)2 with a co-reactant, in the gas"], "method": {"program": "The DFT code, in Gaussian basis sets, with all electrons and scalar relativity (X2C).", "structures": "Shapes, conformers and spins were searched with the learned potential OrbMol-v2. The lowest few of each spin were then relaxed in PBE0-D3(BJ), which also gave the harmonic vibrations. That used x2c-TZVPPall on C and H, and the energies' basis on other atoms.", "energies": "Single points on those structures, each with a search for lower electronic states, in x2c-TZVPPall (quadruple zeta from K on) with added diffuse functions, and with no counterpoise correction. Open shells are unrestricted, and so is a singlet where that lowers it. Each species has the spin that is lowest in ωB97M-V, which is the main method. ωB97M(2) is a double hybrid.", "CCSD(T)": "On restricted Hartree–Fock orbitals, in x2c-TZVPPall, plus MP2's change on going to x2c-QZVPPall with added diffuse functions. Hf to Hg instead have cc-pwCVTZ-PP and cc-pwCVQZ-PP, with core potentials. The valence is correlated, with any shells just under it, and the rest is frozen. It isn't extrapolated to a complete basis.", "thermal_terms": "An ideal gas at 1 bar, of rigid rotors with PBE0-D3(BJ)'s unscaled harmonic vibrations. The entropy of modes under about 100 cm⁻¹ is damped by Grimme's formula. Only one conformer counts, so entropies and free energies of floppy molecules are rough. All the methods share these terms, and the spin–orbit shift.", "charges_and_bond_orders": "Intrinsic charges and spin populations come from the DFT code's own form of intrinsic atomic orbitals, and bond orders are Wiberg–Mayer indices in similar orbitals.", "spin_orbit_coupling": "Only degenerate radicals' first-order lowering is counted, from their PBE0 orbitals, or for a free atom from the DFT code's built-in PBE atom."}, "check_against_measurements": "On 30 measured exchange enthalpies (nearly all the mean, per ligand, of replacing all of a centre's halides, methyls or hydrides with HF or water), ωB97M-V is off by a mean of 5 kJ/mol (11%), and passes the marks that were set beforehand. Its changes between like molecules are 19% off, and 58 of the 58 clear ones have the right sign. The other methods' mean errors are PBE0-D3(BJ) 15% on 32, r²SCAN-D4 10% on 32, ωB97M(2) 9.7%, CCSD(T) 7.6%. Cases that the two ωB97M functionals were probably fitted to don't count for those.", "check_of_the_search": "Of 139 random reactions that were searched again, with 2.5 times the effort and other random starts, 0 of 263 species and 2 of 32 saddles came out over 4 kJ/mol lower. The largest fall in a barrier was 41 kJ/mol (13%). The reaction enthalpies moved by a mean of 0.1 kJ/mol (0.04%). That leaves out 1 whose repeat hadn't ended.", "products_less_reactants": {"enthalpy_at_298_K_kJ_per_mol": {"ωB97M-V": -62.6, "PBE0-D3(BJ)": -57.1, "r²SCAN-D4": -65.0, "ωB97M(2)": -60.6, "CCSD(T)": -62.7}, "agreement": "The 5 values agree on its sign. They span 8 kJ/mol, or 13% of ωB97M-V's.", "its_parts_kJ_per_mol": {"ωB97M-V electronic energy": -48.7, "spin–orbit shift": 0.0, "PBE0-D3(BJ) zero-point energy": -17.6, "heating to 298 K": 3.7}, "PBE0-D3(BJ)_entropy_at_298_K_J_per_mol_K": -31, "ωB97M-V_Gibbs_energy_at_1_bar_kJ_per_mol": {"298 K": -53, "500 K": -48, "700 K": -44}, "D3(BJ)_dispersion's_part_of_PBE0's_value_kJ_per_mol": -5.6}, "barrier": {"path": "One step, in the reactant's spin, in which one molecule of the co-reactant binds to the centre, and passes a hydrogen to the leaving ligand's donor atom. No other mechanism was searched, and one may be faster. Any complex of the two reactants isn't calculated here. Where a Lewis acid meets a base such as NH3 or H2O, the barrier from their complex can be higher by 100 kJ/mol or more.", "search": "It's the lowest found in 48 tries with the learned potential OrbMol-v2, refined in PBE0-D3(BJ). Only the potential's own saddle, which lies close by, was followed downhill to both sides.", "check_against_measurements": "This kind of step is unchecked, as the check had no such case. A check on 9 measured activation energies (of β-hydride elimination from alkyls of B, Al and Ga, and of the decay of SiH4, Si2H6 and GeH4) missed its marks, as only 5 gave a saddle in PBE0. With ωB97M-V added for such saddles, 9 of the same cases give one, and ωB97M-V is off by a mean of 10 kJ/mol (6.3%), and most on Si2H6, whose saddle lies under its products. Its changes between like molecules are 83% off, and too few are clear for a verdict.", "from_the_separate_reactants_to_the_saddle_without_tunnelling": {"enthalpy_at_298_K_kJ_per_mol": {"ωB97M-V": 145.8, "PBE0-D3(BJ)": 132.8, "r²SCAN-D4": 130.8, "ωB97M(2)": 152.9, "CCSD(T)": 155.1}, "agreement": "The 5 values agree on its sign. They span 24 kJ/mol, or 17% of ωB97M-V's.", "its_parts_kJ_per_mol": {"ωB97M-V electronic energy": 156.0, "spin–orbit shift": 0.0, "PBE0-D3(BJ) zero-point energy": -4.9, "heating to 298 K": -5.3}, "PBE0-D3(BJ)_entropy_at_298_K_J_per_mol_K": -164, "ωB97M-V_Gibbs_energy_at_1_bar_kJ_per_mol": {"298 K": 195, "500 K": 228, "700 K": 261}, "D3(BJ)_dispersion's_part_of_PBE0's_value_kJ_per_mol": -10.7}, "saddle_in_PBE0-D3(BJ)": {"imaginary_wavenumber_cm⁻¹": 1297, "breaking": [{"bond": "N–H", "length_Å": 1.197, "order": 0.5}, {"bond": "Si–H", "length_Å": 1.932, "order": 0.28}], "forming": [{"bond": "H–H", "length_Å": 1.151, "order": 0.32}, {"bond": "Si–N", "length_Å": 1.862, "order": 0.58}], "moving_hydrogen's_intrinsic_charge_e": 0.26, "centre's_intrinsic_charge_e": 1.53, "atoms_Å": "Si 0.000 0.000 0.000; H 1.255 -0.327 1.432; C -1.280 -0.070 1.351; H -1.092 0.731 2.071; H -2.293 0.048 0.962; H -1.211 -1.008 1.902; C -2.450 0.875 -3.018; C -1.786 -0.047 -2.025; O -0.798 0.657 -1.312; H -1.714 1.274 -3.718; H -3.214 0.341 -3.588; H -2.924 1.715 -2.507; H -1.331 -0.901 -2.540; H -2.540 -0.456 -1.337; C 2.726 -2.409 -0.434; C 1.253 -2.443 -0.104; O 0.579 -1.360 -0.710; H 3.231 -3.288 -0.028; H 3.189 -1.520 -0.001; H 2.877 -2.391 -1.515; H 1.115 -2.420 0.981; H 0.795 -3.360 -0.486; N 1.154 1.454 0.152; H 1.477 0.739 1.056; H 1.848 1.487 -0.585; H 0.725 2.366 0.254"}}, "rates": {"method": "Transition-state theory for this one path, with no tunnelling or recrossing, for a free precursor molecule in 100 Pa of the co-reactant. It's capped where the step or its reverse would outrun the collisions of hard spheres 5 Å across. Where the two bind by over about 90 kJ/mol, most of the precursor can be held as their complex, and reacts more slowly than this. It's the forward rate alone, in the high-pressure limit, so a small molecule at a reactor's pressure can be far slower, and a surface far faster. The rates aren't checked against measurements, and an error of 10 kJ/mol changes one 8-fold at 300 °C. The methods share their entropies, whose error can be tenfold too, and isn't in the spread.", "200 °C": {"log10_of_the_rate_per_s": {"ωB97M-V": -14.7, "PBE0-D3(BJ)": -13.3, "r²SCAN-D4": -13.0, "ωB97M(2)": -15.5, "CCSD(T)": -15.7}, "spread_across_methods_in_powers_of_ten": 2.7, "in_ωB97M-V": {"set_by": "the saddle", "ΔH_kJ_per_mol": 146, "log10_of_the_prefactor_of_exp(−ΔH/RT)_per_s": 1.5}}, "300 °C": {"log10_of_the_rate_per_s": {"ωB97M-V": -11.8, "PBE0-D3(BJ)": -10.6, "r²SCAN-D4": -10.4, "ωB97M(2)": -12.4, "CCSD(T)": -12.6}, "spread_across_methods_in_powers_of_ten": 2.2, "in_ωB97M-V": {"set_by": "the saddle", "ΔH_kJ_per_mol": 147, "log10_of_the_prefactor_of_exp(−ΔH/RT)_per_s": 1.6}}, "400 °C": {"log10_of_the_rate_per_s": {"ωB97M-V": -9.7, "PBE0-D3(BJ)": -8.7, "r²SCAN-D4": -8.6, "ωB97M(2)": -10.3, "CCSD(T)": -10.5}, "spread_across_methods_in_powers_of_ten": 1.9, "in_ωB97M-V": {"set_by": "the saddle", "ΔH_kJ_per_mol": 148, "log10_of_the_prefactor_of_exp(−ΔH/RT)_per_s": 1.7}}}, "species": [{"species": "SiHMe(OEt)2", "name": "diethoxy(methyl)silane (DEMS)", "formula": "C5H14O2Si", "spin": "singlet", "starts_relaxed": {"by the learned potential": 32, "by DFT, until clearly higher": 3}, "in_PBE0-D3(BJ)": {"bonds_to_the_centre": [{"ligand": "H", "count": 1, "distances_Å": {"Si–H": 1.483}, "bond_order": 0.88, "relaxed_force_constant_N_per_m": 283, "ligand's_intrinsic_charge_e": -0.18}, {"ligand": "Me", "count": 1, "distances_Å": {"Si–C": 1.854}, "bond_order": 0.87, "relaxed_force_constant_N_per_m": 303, "ligand's_intrinsic_charge_e": -0.3}, {"ligand": "OEt", "count": 2, "distances_Å": {"Si–O": 1.643}, "bond_order": 0.77, "relaxed_force_constant_N_per_m": 458, "ligand's_intrinsic_charge_e": -0.46}], "angles_degrees": {"C–Si–H": [113], "C–Si–O": [106, 113], "H–Si–O": [103, 110], "O–Si–O": [112]}, "centre's_charge_e": {"intrinsic": 1.4, "Bader": 3.04}, "dipole_moment_D": 1.0, "highest_filled_level_eV": -7.96, "orbital_gap_eV": 7.8, "zero_point_energy_kJ_per_mol": 493.8, "entropy_at_298_K_J_per_mol_K": 449, "strongest_harmonic_infrared_bands_[cm⁻¹,km/mol]": [[887, 146], [898, 170], [1147, 297], [1159, 141], [2222, 143]], "atoms_Å": "Si 0.000 0.000 0.000; H 0.789 1.248 0.144; C -1.074 -0.366 1.466; H -1.750 0.471 1.650; H -1.687 -1.254 1.299; H -0.472 -0.524 2.362; C -1.792 0.534 -3.500; C -0.605 0.524 -2.570; O -1.027 0.142 -1.274; H -2.551 1.233 -3.147; H -1.486 0.833 -4.505; H -2.243 -0.458 -3.557; H -0.143 1.518 -2.530; H 0.157 -0.174 -2.935; C 0.502 -3.017 -1.652; C 0.914 -2.543 -0.276; O 1.145 -1.149 -0.242; H 0.388 -4.103 -1.660; H 1.259 -2.746 -2.390; H -0.448 -2.570 -1.950; H 1.846 -3.027 0.027; H 0.153 -2.823 0.463"}}, {"species": "NH3", "name": "ammonia", "formula": "H3N", "smiles": "N", "spin": "singlet"}, {"species": "SiMe(NH2)(OEt)2", "name": "aminodiethoxy(methyl)silane", "formula": "C5H15NO2Si", "spin": "singlet", "starts_relaxed": {"by the learned potential": 44, "by DFT, until clearly higher": 3}, "in_PBE0-D3(BJ)": {"bonds_to_the_centre": [{"ligand": "Me", "count": 1, "distances_Å": {"Si–C": 1.855}, "bond_order": 0.82, "relaxed_force_constant_N_per_m": 302, "ligand's_intrinsic_charge_e": -0.33}, {"ligand": "NH2", "count": 1, "distances_Å": {"Si–N": 1.707}, "bond_order": 0.86, "relaxed_force_constant_N_per_m": 399, "ligand's_intrinsic_charge_e": -0.37}, {"ligand": "OEt", "count": 2, "distances_Å": {"Si–O": 1.64}, "bond_order": 0.77, "relaxed_force_constant_N_per_m": 457, "ligand's_intrinsic_charge_e": -0.46}], "angles_degrees": {"C–Si–N": [117], "C–Si–O": [104, 111], "N–Si–O": [102, 110], "O–Si–O": [113]}, "centre's_charge_e": {"intrinsic": 1.62, "Bader": 3.15}, "dipole_moment_D": 0.45, "highest_filled_level_eV": -7.3, "orbital_gap_eV": 7.08, "zero_point_energy_kJ_per_mol": 540.5, "entropy_at_298_K_J_per_mol_K": 479, "strongest_harmonic_infrared_bands_[cm⁻¹,km/mol]": [[274, 147], [903, 156], [985, 108], [1149, 248], [1160, 200]], "atoms_Å": "Si 0.000 0.000 0.000; C -0.600 -0.377 -1.714; H -0.798 0.544 -2.266; H 0.147 -0.950 -2.266; H -1.517 -0.970 -1.691; N 1.463 0.869 0.129; H 2.312 0.568 -0.317; H 1.450 1.860 0.290; C -0.404 -1.711 3.042; C 0.679 -1.706 1.987; O 0.150 -1.478 0.695; H 0.018 -1.957 4.018; H -1.170 -2.451 2.802; H -0.879 -0.731 3.113; H 1.435 -0.949 2.222; H 1.182 -2.677 1.959; C -3.035 1.607 1.961; C -2.431 0.719 0.902; O -1.047 0.983 0.801; H -2.874 2.657 1.716; H -2.578 1.410 2.933; H -4.109 1.429 2.042; H -2.600 -0.335 1.154; H -2.915 0.904 -0.065"}}, {"species": "H2", "name": "hydrogen", "formula": "H2", "smiles": "[H][H]", "spin": "singlet"}], "run_times": ["search over shapes, conformers and spins, with the learned potential OrbMol-v2, 4 runs (2 to 24 atoms): 10 to 143 s each on 4 vCPUs (AMD EPYC).", "PBE0-D3(BJ) relaxations and vibrations, in the DFT code, 2 runs (22 to 24 atoms): 119 to 183 s each on 8 vCPUs (AMD EPYC).", "single points in four functionals, with PBE0's charges and bond orders, in the DFT code, 3 runs (22 to 26 atoms): 76 to 144 s each on 8 vCPUs (AMD EPYC).", "PBE0-D3(BJ) relaxations and vibrations, in the DFT code, 2 runs (2 to 4 atoms): 3 to 7 s each on 4 vCPUs (AMD EPYC).", "single points in four functionals, with PBE0's charges and bond orders, in the DFT code, 2 runs (2 to 4 atoms): 10 to 15 s each on 4 vCPUs (AMD EPYC).", "CCSD(T) in a triple-zeta basis, and MP2 in a quadruple-zeta one, in the DFT code, 3 runs (22 to 26 atoms): 186 to 494 s each on 32 vCPUs (AMD EPYC).", "CCSD(T) in a triple-zeta basis, and MP2 in a quadruple-zeta one, in the DFT code, 2 runs (2 to 4 atoms): 3 s each on 4 vCPUs (AMD EPYC).", "search for the saddle point, with the learned potential OrbMol-v2 (26 atoms): 697 s on 4 vCPUs (AMD EPYC).", "PBE0-D3(BJ) saddle search and vibrations, in the DFT code (26 atoms): 140 s on 8 vCPUs (AMD EPYC)."]}